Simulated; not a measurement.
{"formula": "Na3TmSi2O7", "space_group": "P6_3", "property": "refractive index and optical absorption", "method": {"name": "r²SCAN by independent particles, moved to HSE06's gap, without excitons, local fields, phonons or spin–orbit coupling", "program": "our DFT code", "known_error": "We have no test with 4f electrons held in the core, and in our tests on 54 other crystals with direct gaps over 1.2 eV, it missed the refractive index measured below the gap by 3% on average."}, "notes": ["The 4f electrons of Tm are held in the core, so every transition from or to them is missing, and the real crystal can absorb light below these onsets.", "The remaining notes are on the crystal's structure and ground state.", "Tm is calculated as trivalent, with its 4f electrons held in the core, so their moment and levels are left out. Its PAW file is pslibrary's, regenerated with an added f projector that was set by agreement with VASP.", "Tm's empty 4f level may really lie below the conduction band, and narrow the gap.", "The gap in r²SCAN is usually too narrow, unless a real 4f level lies inside it."], "structure": {"cell": {"a": 9.35, "c": 13.653}, "sites": [["Na", "2a", 0, 0, 0], ["Na", "2b", "1/3", "2/3", 0.2212], ["Na", "2b", "1/3", "2/3", 0.7491], ["Na", "6c", 0.0163, 0.6853, 0.5892], ["Na", "6c", 0.014, 0.6829, 0.9123], ["Tm", "2a", 0, 0, 0.2503], ["Tm", "2b", "1/3", "2/3", 0.5185], ["Tm", "2b", "1/3", "2/3", 0.9786], ["Si", "6c", 0.0194, 0.672, 0.1413], ["Si", "6c", 0.0191, 0.6723, 0.3603], ["O", "6c", 0.0448, 0.1961, 0.6401], ["O", "6c", 0.0488, 0.1984, 0.8594], ["O", "6c", 0.1025, 0.681, 0.251], ["O", "6c", 0.1259, 0.5155, 0.8796], ["O", "6c", 0.1265, 0.5148, 0.6208], ["O", "6c", 0.1691, 0.7304, 0.4384], ["O", "6c", 0.1741, 0.7282, 0.0666]], "relaxed_in": "r²SCAN", "starting_structure": "a calculated one from the Materials Project"}, "values": {"refractive_index_at_long_wavelengths": 1.58, "electronic_permittivity": 2.5, "refractive_index_at_589_nm": 1.6, "refractive_index_at_589_nm_by_polarisation": {"across c": 1.59, "along c": 1.6}, "birefringence_at_long_wavelengths": 0.003, "birefringence_at_589_nm": 0.004, "abbe_number": 61, "onset_of_direct_absorption_at_1_per_μm_eV": 6.49, "onset_above_band_gap_eV": 0.75, "onset_of_direct_absorption_at_10_per_μm_eV": 7.07, "direct_absorption_at_589_nm_per_μm": 0, "efficiency_of_an_ideal_solar_cell_0.5_μm_thick_by_direct_absorption_percent": 0.0}, "ground_state": {"method": "r²SCAN", "program": "our DFT code", "energy_above_hull_meV_per_atom": 9, "magnetic_order_without_4f_moments": "none"}, "notes_on_the_results": {"notes": ["Every transition is moved up by 1.10 eV, which makes the least direct gap 5.79 eV, as in HSE06. The band gap in HSE06 is 5.74 eV, and without phonons nothing is absorbed between the two.", "The transition across r²SCAN's least direct gap, at Γ, is forbidden or nearly so: its Kane energy 2|p|²/m is under 0.01 eV. The first transition at that point whose mean Kane energy is 1 eV or more lies 0.74 eV higher.", "Direct absorption that is under 1 per μm, but can still matter in a thick piece, begins at the least direct gap of 5.79 eV.", "Some polarisation reaches 1 per μm at 6.39 eV, and at 6.55 eV all of them do, a spread of 0.17 eV. By axis, it is first reached at 6.55 eV across c and 6.39 eV along c.", "Up to 13 eV, the mean ε₂, smoothed by 0.1 eV, has a peak of 2.5 at 9.6 eV.", "The onsets share the error of HSE06's gap. In our tests on crystals other than halides to which it gave 4 to 6 eV, HSE06 missed 14 measured band gaps by 0.4 eV on average, nearly always too narrow, and 28 edges of absorption by as much, either way."]}, "run_times": {"this_property": ["Our DFT code, HSE06 single point with band energies (78 atoms, 2×2×2 k-mesh, bands at 2 k-points): 6.1 min on 32 vCPUs (AMD EPYC).", "Our DFT code, r²SCAN single point with independent-particle optics (78 atoms, 18 k-points, 518 bands, k·p interpolation between the k-points): 2.4 min on 16 vCPUs (AMD EPYC).", "Our DFT code, r²SCAN single point with independent-particle optics (78 atoms, 18 k-points, 1 k-point for the optics, 172 empty bands): 67 s on 16 vCPUs (AMD EPYC).", "Together these used 4.2 vCPU-hours."]}}